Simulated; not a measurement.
{"formula": "MgAl4O7", "space_group": "C2/c", "property": "Seebeck coefficient against doping and temperature", "of": {"carriers": "electrons"}, "method": {"name": "Boltzmann equation at a constant relaxation time, on r²SCAN's bands with spin–orbit coupling", "program": "The DFT code and BoltzTraP2 26.3.1"}, "notes": ["BoltzTraP2 interpolated the bands from 158 k-points that symmetry leaves distinct, and misses further points near the edges by about 1 meV.", "Each mass is that of one parabolic band with as many electrons and the same conductivity or Seebeck coefficient.", "The values without an axis are for grains of all orientations side by side. In so low a symmetry the axes are the conductivity's principal ones, which are found anew at each doping and temperature.", "While one sign of carrier conducts, the coefficient depends on how the relaxation time changes with energy, and not on its length. The second set of values has scattering in proportion to the density of states, which in doped crystals missed measurements by more, nearly always falling short, and sometimes had the wrong sign.", "The highest power factor is sought among the dopings of 10¹⁷ to 10²¹ per cm³ that give the coefficient the carriers' own sign, and leave the Fermi level within 0.5 eV of the gap.", "Doping only moves the Fermi level in the static crystal's bands, which is crude at 10²¹ per cm³. Phonon drag and polarons are left out, and whether the crystal can be so doped or so heated isn't calculated.", "The remaining notes are on the crystal's structure and ground state.", "The gap in r²SCAN is typically 20 to 30% too narrow, by our tests."], "caution": "Some of these results are doubtful; see the notes after them.", "values": {"net_doping_per_cm3": [1e+18, 1e+19, 1e+20, 1e+21], "seebeck_coefficient_microvolt_per_K": {"300 K": [-379, -191, -57, null], "600 K": [-469, -274, -107, null], "900 K": [-522, -326, -146, null]}, "seebeck_coefficient_with_scattering_by_density_of_states_microvolt_per_K": {"300 K": [-330, -150, -36, null], "600 K": [-421, -229, -74, null], "900 K": [-473, -278, -106, null]}, "seebeck_coefficient_by_axis_microvolt_per_K": {"best conducting": {"300 K": [-379, -191, -57, null], "600 K": [-469, -274, -107, null], "900 K": [-522, -326, -146, null]}, "second": {"300 K": [-379, -191, -57, null], "600 K": [-469, -274, -106, null], "900 K": [-522, -326, -146, null]}, "third": {"300 K": [-379, -191, -58, null], "600 K": [-469, -275, -107, null], "900 K": [-523, -326, -146, null]}}, "conductivity_over_relaxation_time_1e18_per_ohm_m_s": {"300 K": [0.068, 0.67, 6.4, null], "600 K": [0.066, 0.66, 6.4, null], "900 K": [0.065, 0.64, 6.3, null]}, "conductivity_over_relaxation_time_by_axis_1e18_per_ohm_m_s": {"best conducting": {"300 K": [0.068, 0.68, 6.5, null], "600 K": [0.067, 0.67, 6.5, null], "900 K": [0.065, 0.65, 6.4, null]}, "second": {"300 K": [0.068, 0.67, 6.4, null], "600 K": [0.066, 0.66, 6.3, null], "900 K": [0.064, 0.64, 6.2, null]}, "third": {"300 K": [0.067, 0.67, 6.4, null], "600 K": [0.065, 0.65, 6.3, null], "900 K": [0.064, 0.64, 6.2, null]}}, "fermi_level_above_the_conduction_band_bottom_eV": {"300 K": [-0.05, 0.02, 0.18, null], "600 K": [-0.15, -0.02, 0.17, null], "900 K": [-0.28, -0.09, 0.15, null]}, "conductivity_mass_in_electron_masses": {"300 K": [0.42, 0.42, 0.44, null], "600 K": [0.43, 0.43, 0.44, null], "900 K": [0.44, 0.44, 0.45, null]}, "seebeck_mass_in_electron_masses": {"300 K": [0.41, 0.41, 0.42, null], "600 K": [0.41, 0.41, 0.42, null], "900 K": [0.42, 0.42, 0.42, null]}, "highest_power_factor_over_relaxation_time_1e10_W_per_m_K2_s": {"300 K": 2.7, "600 K": 7.4, "900 K": 13}, "doping_at_that_power_factor_per_cm3": {"300 K": 2e+19, "600 K": 7e+19, "900 K": 1e+20}, "seebeck_coefficient_at_that_power_factor_microvolt_per_K": {"300 K": -131, "600 K": -133, "900 K": -136}, "gap_of_these_bands_eV": 5.12}, "structure": {"cell": {"a": 12.331, "b": 8.648, "c": 5.273, "beta": 105.94}, "sites": [["Mg", "4e", 0, 0.2132, 0.25], ["Al", "8f", 0.1203, 0.4377, 0.7106], ["Al", "8f", 0.1509, 0.0832, 0.8284], ["O", "4e", 0, 0.4599, 0.25], ["O", "8f", 0.1067, 0.2442, 0.6259], ["O", "8f", 0.1078, 0.0786, 0.12], ["O", "8f", 0.1988, 0.4428, 0.0522]], "relaxed_in": "r²SCAN", "starting_structure": "a guess, made by putting other elements into another crystal's structure, and relaxing or resizing it with learned potentials"}, "ground_state": {"method": "r²SCAN", "program": "dft", "energy_above_hull_meV_per_atom": 54, "magnetic_order": "none"}, "notes_on_the_results": {"notes": ["The bands have a gap of 5.12 eV, against a gap of 5.12 eV without spin–orbit coupling.", "Within 0.3 eV of their bottom, the conduction bands have minima at Γ (one valley).", "A null Seebeck coefficient at one doping is where the Fermi level would lie over 0.5 eV beyond the gap, which wasn't calculated."], "on_the_method": {"known_error": "In our only tests with gaps over 1 eV in r²SCAN, on three oxides and TiCoSb, whose gaps reach 2.2 eV, it fell short of all 14 measured coefficients, typically by a third."}}, "run_times": {"this_property": ["r²SCAN+SOC single point with band energies, 3 runs (24 atoms, 36 k-points): from 20 s (bands at 44 k-points) to 50 s (bands at 98 k-points) on 16 vCPUs (AMD EPYC), summing to 95 s.", "BoltzTraP2, band interpolation and Boltzmann transport (24 atoms, 13 bands, 158 irreducible k-points): 5 s on 4 vCPUs (Intel Xeon).", "BoltzTraP2, band interpolation and search for valleys (24 atoms, 13 bands, 158 irreducible k-points): 2 s on 4 vCPUs (Intel Xeon).", "Together these used 26 vCPU-minutes."]}}